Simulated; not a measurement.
{"material": "amorphous Hf₀.₉La₀.₁O₁.₉₅ on GaN", "family": "amorphous insulators on GaN and silicon carbide", "design": {"channel": "GaN", "host": "Hf", "guest": "La", "share": 0.1, "nitrogen": 0}, "what": "one cell of amorphous Hf₀.₉La₀.₁O₁.₉₅", "formula": "Hf32La4O70", "method": "Quenched from the melt with the learned potential PET-MAD, which also gave the vibrations, and relaxed with its cell in r²SCAN (our DFT code). The gap with vibrations is from one snapshot, so its difference from the gap at rest is noisy. A gap is at Γ. It passes over one filled level for every 20 anions, and up to as many empty ones that are spread over fewer than ten atoms. The optical permittivity is from r²SCAN in VASP.", "check_against_measurements": {"summary": "Barriers for holes were compared with 18 photoemission values from three groups, mostly of simple oxides on GaN. A change of insulator within one group's values was 0.63 eV off, against 1.03 eV for predicting no change, but among the metal oxides alone it was hardly better than predicting no change. Barriers for electrons failed the same check (1.6 eV off, no better than no change), and oxynitrides, the interface's own dipole and the other properties are unchecked.", "properties": {"barrier for holes": {"bar": "missed, with an error in a change of 0.63 eV, where 0.5 was allowed and predicting no change gives 1.03", "least_change_taken_as_resolved": "0.65 eV"}}, "failed": {"barrier for electrons": "an error in a change of 1.63 eV, against a bar of 0.50 and 1.60 for predicting no change"}}, "known_limit": "Against 12 measured cases on GaN and SiC, ten of this method's conduction edges were within about 0.8 eV, as often high as low. MgO's was about 3 eV too low, and that of an oxide of Al and Ti 1.5 eV too high. So a change in the barrier for electrons between insulators was no better than predicting none.", "caveats": ["By our own rule, a cell is partly crystallised if its cations' strongest Bragg peak is over half a perfect crystal's. Glassy ones have 0.15 to 0.4 of it, and some lie between.", "The hybrid's gaps of these glasses can miss those of real films by about 2 eV either way. Silica's is 9.9 eV against a measured 8.9 (Afanas'ev and Stesmans, 2000), and MgO's barriers on GaN are 2.3 eV for holes and 0.1 for electrons, against a measured 1.2 and 2.8 (Supardan and colleagues, 2019)."], "quench_ps": 13.8, "partly_crystallised": false, "density_g_cm3": 8.578, "optical_permittivity_zz": 4.169, "gap_ev": {"r2scan": 4.377, "hse06": 5.453, "dielectric_dependent_pbe0": 6.115, "dielectric_dependent_pbe0_with_vibrations": 5.936}, "cations": {"Hf": {"anions_around": 6.312, "median_bond_angstrom": 2.097}, "La": {"anions_around": 8.0, "median_bond_angstrom": 2.553}}, "largest_force_left_ev_angstrom": 0.019, "structure_from_learned_potential": {"lattice_angstrom": [[11.27, 0.0, 0.0], [0.0, 11.27, 0.0], [0.0, 0.0, 11.27]], "sites_fractional": [["Hf", 0.7565, 0.3214, 0.8842], ["Hf", 0.7717, 0.9588, 0.8839], ["Hf", 0.4442, 0.813, 0.8589], ["O", 0.6083, 0.9215, 0.5078], ["O", 0.2946, 0.4452, 0.0049], ["La", 0.4977, 0.5176, 0.4142], ["O", 0.1221, 0.0793, 0.266], ["Hf", 0.4625, 0.2267, 0.2935], ["O", 0.4681, 0.7197, 0.3602], ["O", 0.0588, 0.7977, 0.8027], ["O", 0.3186, 0.0989, 0.6615], ["O", 0.8934, 0.5009, 0.4062], ["O", 0.6882, 0.3608, 0.7341], ["La", 0.0112, 0.4196, 0.0658], ["O", 0.1603, 0.3351, 0.2021], ["O", 0.7384, 0.3251, 0.2232], ["O", 0.4993, 0.6877, 0.6982], ["O", 0.588, 0.3083, 0.3968], ["O", 0.4216, 0.1285, 0.4332], ["Hf", 0.6381, 0.8008, 0.6589], ["O", 0.1032, 0.012, 0.5001], ["Hf", 0.9782, 0.0963, 0.374], ["O", 0.8678, 0.0115, 0.4858], ["O", 0.1719, 0.7449, 0.9988], ["O", 0.7759, 0.4921, 0.9531], ["La", 0.1452, 0.4036, 0.4121], ["Hf", 0.8221, 0.5857, 0.572], ["Hf", 0.3283, 0.0728, 0.845], ["O", 0.2873, 0.8873, 0.8372], ["Hf", 0.1184, 0.913, 0.9322], ["Hf", 0.4927, 0.6965, 0.1631], ["O", 0.8995, 0.7144, 0.4743], ["O", 0.8703, 0.0583, 0.2306], ["O", 0.1397, 0.0527, 0.8156], ["O", 0.778, 0.132, 0.8192], ["O", 0.9323, 0.3387, 0.8382], ["Hf", 0.4589, 0.9879, 0.1059], ["O", 0.3744, 0.2631, 0.1281], ["O", 0.3483, 0.661, 0.8627], ["Hf", 0.9952, 0.1662, 0.8659], ["Hf", 0.4109, 0.5374, 0.7376], ["O", 0.5723, 0.1236, 0.1805], ["O", 0.0577, 0.9077, 0.1051], ["O", 0.6412, 0.8148, 0.8601], ["Hf", 0.6817, 0.4823, 0.1194], ["Hf", 0.8835, 0.8903, 0.1377], ["O", 0.1417, 0.2626, 0.7849], ["Hf", 0.7936, 0.3526, 0.3918], ["O", 0.2032, 0.2002, 0.4556], ["O", 0.6242, 0.6446, 0.0393], ["Hf", 0.8515, 0.6482, 0.301], ["O", 0.9698, 0.7351, 0.2048], ["O", 0.0814, 0.3343, 0.5859], ["O", 0.496, 0.4936, 0.1638], ["O", 0.7785, 0.9214, 0.7003], ["Hf", 0.7445, 0.6685, 0.9085], ["Hf", 0.7475, 0.1598, 0.1405], ["O", 0.3228, 0.6513, 0.1814], ["O", 0.5044, 0.4707, 0.8622], ["O", 0.2268, 0.5207, 0.7255], ["O", 0.4313, 0.8138, 0.0417], ["O", 0.3613, 0.3751, 0.3279], ["O", 0.5483, 0.8712, 0.2161], ["Hf", 0.6271, 0.8124, 0.3713], ["O", 0.6024, 0.1372, 0.6287], ["Hf", 0.2865, 0.7466, 0.4484], ["Hf", 0.1707, 0.6624, 0.838], ["O", 0.8523, 0.2284, 0.0186], ["O", 0.4811, 0.006, 0.9299], ["O", 0.8409, 0.7948, 0.982], ["O", 0.7788, 0.2433, 0.53], ["O", 0.8514, 0.5254, 0.1672], ["Hf", 0.149, 0.7341, 0.1731], ["O", 0.348, 0.0645, 0.2329], ["Hf", 0.2074, 0.17, 0.1352], ["Hf", 0.6073, 0.3132, 0.5908], ["O", 0.1266, 0.5544, 0.1961], ["Hf", 0.2558, 0.0367, 0.3911], ["O", 0.3977, 0.2322, 0.8647], ["Hf", 0.1437, 0.1664, 0.6275], ["O", 0.2897, 0.5703, 0.4395], ["O", 0.7588, 0.6677, 0.7269], ["O", 0.7815, 0.824, 0.2777], ["Hf", 0.2961, 0.4671, 0.1747], ["O", 0.0855, 0.2095, 0.0155], ["O", 0.6661, 0.6169, 0.2741], ["Hf", 0.4678, 0.0268, 0.5773], ["O", 0.2023, 0.8306, 0.3181], ["O", 0.4653, 0.4241, 0.6045], ["O", 0.2663, 0.0365, 0.0186], ["O", 0.6679, 0.6995, 0.5105], ["O", 0.968, 0.1252, 0.6771], ["O", 0.7367, 0.9957, 0.0548], ["O", 0.3546, 0.9146, 0.4844], ["Hf", 0.0694, 0.4243, 0.7431], ["O", 0.0667, 0.5339, 0.8993], ["O", 0.6276, 0.3232, 0.0197], ["Hf", 0.7962, 0.0939, 0.6258], ["O", 0.7005, 0.4612, 0.5148], ["O", 0.4979, 0.9146, 0.7118], ["O", 0.9625, 0.5384, 0.6595], ["La", 0.007, 0.8484, 0.6003], ["O", 0.9506, 0.2662, 0.3638], ["O", 0.9446, 0.9924, 0.917], ["Hf", 0.4444, 0.3504, 0.9759], ["O", 0.1793, 0.7533, 0.5824]]}, "structure_after_r2scan": {"lattice_angstrom": [[11.051, 0.021, -0.093], [0.021, 11.222, -0.233], [-0.093, -0.233, 11.537]], "sites_fractional": [["Hf", 0.749, 0.3193, 0.8835], ["Hf", 0.7684, 0.9626, 0.8796], ["Hf", 0.4469, 0.8115, 0.8569], ["O", 0.6128, 0.9211, 0.5156], ["O", 0.2795, 0.446, 0.0293], ["La", 0.5091, 0.5169, 0.4158], ["O", 0.122, 0.0887, 0.2696], ["Hf", 0.4662, 0.2198, 0.2977], ["O", 0.4692, 0.7161, 0.3653], ["O", 0.0622, 0.7975, 0.7948], ["O", 0.3198, 0.0966, 0.6695], ["O", 0.8915, 0.499, 0.4023], ["O", 0.679, 0.3639, 0.7378], ["La", 0.0223, 0.4258, 0.0595], ["O", 0.1588, 0.3418, 0.2132], ["O", 0.748, 0.3287, 0.2253], ["O", 0.5042, 0.6798, 0.707], ["O", 0.5985, 0.3046, 0.3967], ["O", 0.4327, 0.1237, 0.437], ["Hf", 0.6385, 0.7962, 0.6601], ["O", 0.1036, 0.0158, 0.4946], ["Hf", 0.9727, 0.087, 0.3712], ["O", 0.8638, 0.0058, 0.4826], ["O", 0.1692, 0.7482, 0.9934], ["O", 0.7767, 0.4903, 0.9542], ["La", 0.1422, 0.3913, 0.4198], ["Hf", 0.8267, 0.5887, 0.5689], ["Hf", 0.33, 0.0726, 0.8485], ["O", 0.2873, 0.8853, 0.8381], ["Hf", 0.1161, 0.9144, 0.931], ["Hf", 0.4953, 0.7014, 0.1592], ["O", 0.9005, 0.7176, 0.4741], ["O", 0.864, 0.0604, 0.2273], ["O", 0.1428, 0.0541, 0.8259], ["O", 0.7701, 0.1314, 0.8162], ["O", 0.9257, 0.3361, 0.8318], ["Hf", 0.4575, 0.9897, 0.1026], ["O", 0.3775, 0.2542, 0.1319], ["O", 0.349, 0.6589, 0.8623], ["Hf", 0.9952, 0.1672, 0.8656], ["Hf", 0.4131, 0.5303, 0.7426], ["O", 0.576, 0.123, 0.1793], ["O", 0.0501, 0.9112, 0.1001], ["O", 0.6443, 0.8134, 0.8583], ["Hf", 0.6874, 0.4852, 0.1197], ["Hf", 0.8736, 0.8889, 0.1377], ["O", 0.14, 0.2622, 0.7826], ["Hf", 0.7938, 0.3465, 0.3969], ["O", 0.2173, 0.2015, 0.467], ["O", 0.6293, 0.6453, 0.0409], ["Hf", 0.8557, 0.65, 0.3017], ["O", 0.9689, 0.7478, 0.213], ["O", 0.0697, 0.3254, 0.5877], ["O", 0.4917, 0.5004, 0.1633], ["O", 0.7807, 0.9168, 0.7], ["Hf", 0.7457, 0.6652, 0.9063], ["Hf", 0.7479, 0.1667, 0.1327], ["O", 0.3207, 0.6715, 0.1783], ["O", 0.4951, 0.4634, 0.8717], ["O", 0.2267, 0.5135, 0.7257], ["O", 0.4437, 0.8147, 0.036], ["O", 0.3717, 0.3708, 0.3296], ["O", 0.5364, 0.8728, 0.2272], ["Hf", 0.6256, 0.8145, 0.3764], ["O", 0.6011, 0.1379, 0.6325], ["Hf", 0.2857, 0.7467, 0.4242], ["Hf", 0.1687, 0.6601, 0.8376], ["O", 0.8538, 0.2281, 0.0112], ["O", 0.4859, 0.0062, 0.931], ["O", 0.8446, 0.7899, 0.9822], ["O", 0.7805, 0.2404, 0.5368], ["O", 0.8583, 0.5305, 0.1643], ["Hf", 0.1445, 0.7473, 0.1639], ["O", 0.3498, 0.0664, 0.237], ["Hf", 0.2081, 0.1734, 0.1394], ["Hf", 0.6085, 0.3111, 0.5919], ["O", 0.12, 0.5694, 0.1837], ["Hf", 0.2597, 0.0369, 0.3886], ["O", 0.3863, 0.2346, 0.8831], ["Hf", 0.1431, 0.165, 0.6264], ["O", 0.2764, 0.5677, 0.386], ["O", 0.7627, 0.6636, 0.7257], ["O", 0.7739, 0.824, 0.2759], ["Hf", 0.2914, 0.4852, 0.1986], ["O", 0.0917, 0.2129, 0.0146], ["O", 0.6692, 0.6148, 0.2748], ["Hf", 0.4659, 0.0237, 0.5811], ["O", 0.1989, 0.8461, 0.311], ["O", 0.464, 0.4267, 0.5993], ["O", 0.2717, 0.0321, 0.0251], ["O", 0.6655, 0.6962, 0.5097], ["O", 0.969, 0.1114, 0.6798], ["O", 0.7356, 0.996, 0.049], ["O", 0.3551, 0.9127, 0.4798], ["Hf", 0.0621, 0.4208, 0.7419], ["O", 0.0605, 0.5355, 0.8926], ["O", 0.6276, 0.3225, 0.0251], ["Hf", 0.7933, 0.0873, 0.6229], ["O", 0.7047, 0.4583, 0.5218], ["O", 0.4966, 0.9112, 0.7111], ["O", 0.9717, 0.5427, 0.6516], ["La", 0.0154, 0.8516, 0.5981], ["O", 0.9521, 0.2571, 0.3747], ["O", 0.9435, 0.9935, 0.9088], ["Hf", 0.4337, 0.3578, 0.9933], ["O", 0.1835, 0.7467, 0.5577]]}, "run_times": ["r²SCAN and HSE06 on the channel's crystal in our DFT code (4 atoms): 11 s on 16 vCPUs (Intel Xeon).", "melt, quench and vibrations of the glass with PET-MAD, 6 runs (106 atoms): 1,339 to 1,938 s each on 4 vCPUs (AMD EPYC).", "r²SCAN relaxation of the glass in our DFT code, 6 runs (106 atoms): 173 to 441 s each on 16 vCPUs (AMD EPYC, Intel Xeon).", "levels of the glass in our DFT code, once with HSE06 and twice with dielectric-dependent PBE0, 6 runs (106 atoms): 516 to 2,639 s each on 16 vCPUs (AMD EPYC, Intel Xeon).", "melt and quench of the insulator on the channel with PET-MAD, 10 runs (283 atoms): 720 to 1,614 s each on 16 vCPUs (AMD EPYC, Intel Xeon).", "r²SCAN relaxation of the stack in our DFT code, 10 runs (373 atoms): 406 to 977 s each on 16 vCPUs (AMD EPYC, Intel Xeon)."]}